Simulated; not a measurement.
{"formula": "Ni2IrPd", "space_group": "P4/mmm", "property": "magnetic ground state among collinear orders", "method": {"name": "r²SCAN", "program": "dft", "known_error": "On metals of V to Ni other than oxides and halides in our tests, it told rightly whether a magnet has a net moment or is an antiferromagnet in 82 of 96, made strong magnets' net moments 14% too large on average, and gave moments to 13 of 22 that have no magnetic order. Its competing phases and elements may have used any of our builds. Put on one zero, their energies agreed within 0.13 meV per atom in nine of ten, but about one magnetic run in fifty ended in another state."}, "notes": ["The moments are spins alone, and a site's is that within a sphere whose radius is about 0.4 of its atom's shortest bond.", "The values with spin–orbit coupling rest on a further run, with no atom moved and the spins started along c. All the others leave it out.", "Plain r²SCAN's moments in the antiferromagnetic metals that we tested were about right where the measured ones are large, but 1 to 2 μB too high where those are about 2 μB or less. Plain r²SCAN also gives moments, small or large, to many metals that have no magnetic order."], "caution": "Some of these results are doubtful; see the notes after them.", "structure": {"cell": {"a": 2.668, "c": 7.121}, "sites": [["Ni", "2g", 0, 0, 0.2433], ["Ir", "1c", 0.5, 0.5, 0], ["Pd", "1d", 0.5, 0.5, 0.5]], "relaxed_in": "r²SCAN", "starting_structure": "a calculated one from the Alexandria database"}, "values": {"magnetic_order": "antiferromagnetic", "kind_of_order_is_decided_in_this_method": true, "net_moment_μB_per_formula_unit": 0.0, "site_moments_μB": {"Ni": [0.79, -0.79]}, "with_spin_orbit": {"sizes_of_spin_moments_μB": {"Ni": 0.74}}, "without_it_on_the_same_k_points": {"sizes_of_spin_moments_μB": {"Ni": 0.78}}, "list_of_orders": [{"order": "the ground state's order (spins opposed in all of the Ni–Ni pairs at 2.66 Å, all at 3.52 Å and all at 3.70 Å)", "energy_meV_per_magnetic_atom": -2.7}, {"order": "parallel spins (0.7 μB on Ir)", "energy_meV_per_magnetic_atom": 0}, {"order": "spins opposed in none of the Ni–Ni pairs at 2.66 Å, all at 3.52 Å and all at 3.70 Å", "energy_meV_per_magnetic_atom": 14.6}, {"order": "spins opposed in none of the Ni–Ni pairs at 2.66 Å, none at 3.52 Å and all at 3.70 Å (0.6 μB on Ir)", "energy_meV_per_magnetic_atom": 16.5}]}, "ground_state": {"method": "r²SCAN", "program": "dft", "energy_above_hull_meV_per_atom": 55}, "notes_on_the_results": {"notes": ["By their coarse meshes of k-points, the list's energies can be several meV off.", "Spins are opposed in all of the Ni–Ni pairs at 2.67 Å and in all at 3.46 Å. The spins form alternating (112) layers, 1.7 Å apart.", "This is the lowest state found from 16 collinear starts. The list's distances and energies, per Ni, are from rougher runs with fewer k-points, on the structure relaxed from parallel spins. With the two compared states relaxed and with the full k-points, this state lies 7.4 meV per Ni below parallel spins. The list leaves out further states, from +22 up."]}}